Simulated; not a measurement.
{"formula": "NaSi6", "space_group": "Cmcm", "property": "optical response and colour of a metal", "method": {"name": "r²SCAN", "program": "dft", "known_error": "In our tests on 21 metals, its reflectance near 633 nm missed the measured one by 4 percentage points in the median, but by 19 to 28 in copper, TiN and AuAl₂, and in an earlier test by 38 in VN."}, "notes": ["The spectrum is that of independent particles, without local fields or spin–orbit coupling. The free electrons' damping isn't calculated, but taken as 0.1 eV. The transitions between bands are smeared by 0.1 eV, and their lifetimes, which would smooth peaks and dips, are left out.", "A reflectance is a flat surface's at normal incidence, and the colour is that of its mirror reflection in daylight. They and ε are means over polarisations. The film is free-standing and has that mean ε, and the sunlight is AM1.5G. The sphere is far smaller than the wavelength, and a value for a range is a mean over photon energy. The dip is the lowest clear local minimum from 390 to 750 nm, and its place is only rough.", "The lowest plasmon is taken as the first energy at which ε₁ rises through zero with an ε₂ under 2, or under 5 if that zero is sharp. The strongest peak of energy loss can lie far higher."], "structure": {"cell": {"a": 4.085, "b": 10.589, "c": 12.324}, "sites": [["Na", "4c", 0, 0.2126, 0.25], ["Si", "8f", 0, 0.067, 0.6541], ["Si", "8f", 0, 0.2557, 0.5493], ["Si", "8f", 0, 0.473, 0.5942]], "relaxed_in": "r²SCAN", "starting_structure": "a calculated one from the Materials Project"}, "values": {"unscreened_plasma_energy_of_free_electrons_eV": 3.99, "least_unscreened_plasma_energy_over_polarisations_eV": 2.07, "polarisation_of_plasmon_and_onset": "along a", "lowest_plasmon_eV": 1.82, "interband_onset_eV": null, "width_of_clear_window_above_plasmon_eV": 0.0, "reflectance_percent": {"450 nm": 42, "550 nm": 33, "633 nm": 28, "650 nm": 28}, "permittivity_at_633_nm": {"ε1": 9.6, "ε2": 4.1}, "dip_in_reflectance": {"wavelength_nm": 650, "reflectance_percent": 28}, "interband_ε2": {"0.5 eV": 28, "0.75 eV": 21, "1 eV": 11, "1.25 eV": 6.6, "1.5 eV": 4.2, "2 eV": 3.9, "3 eV": 15, "5 eV": 13}, "colour_CIELAB": {"L*": 64, "a*": -1, "b*": -12, "C*": 12}, "sunlight_absorbed_by_an_opaque_piece_percent": 56, "daylight_through_a_10_nm_film_percent": 50, "width_of_hyperbolic_range_eV": 0.47, "absorption_of_a_small_sphere_in_water_um2_per_um3": {"400 to 700 nm": 5.6, "700 to 1350 nm": 9.4}, "mean_interband_ε2_from_800_to_2500_nm": 13}, "ground_state": {"method": "r²SCAN", "program": "dft", "energy_above_hull_meV_per_atom": 63, "magnetic_order": "none"}, "notes_on_the_results": {"notes": ["The free electrons' plasma energy is 3.99 eV (5.9 along a, 2.1 along b and 2.9 along c). The plasmon is given for light polarised along a, where the crystal conducts best. With the transitions between bands, the lowest plasmon lies at 1.82 eV, where that polarisation's ε₁ rises through zero and ε₂, with the free electrons' part, is 3.0. With such a loss a zero counts only if its width is under a fifth of its energy, and this one's width is 0.27 eV, which depends on the assumed damping. By axis, the lowest plasmons are: 1.82 eV along a, none under 8 eV (a zero at 0.29 eV is too damped) along b and none under 8 eV (a zero at 0.60 eV is too damped) along c.", "Up to 8 eV, the mean ε₂ of the transitions between bands has local peaks of 27 at 0.5 eV and 28 at 3.8 eV. For light polarised along a, the ε₂ of the transitions between bands is already over 1 at 0.3 eV, the lowest energy that is looked at, so no onset is given. It is over 1 at the plasmon, so no clear window, in which it would stay under 1, opens there.", "At 633 nm, by axis, ε is 2.7 + 3.3i along a, 15 + 5.6i along b and 12 + 3.4i along c. Depending on the polarisation, it reflects 17% along a, 36% along b and 31% along c, a contrast of 19 points.", "Between 0.5 and 5 eV, a small sphere of it in water absorbs with its most prominent peak at 1.68 eV, where its cross-section for each volume is 21 μm² per μm³ and ε is −3.3 + 3.3i for the polarisation that absorbs most. By 5 eV that cross-section has risen further, to 36. The sphere's plasmon needs ε₁ near −3.5 and a small ε₂.", "From 1.21 eV to 1.68 eV the crystal is hyperbolic: ε₁ is negative for one polarisation and positive for another, and in both larger in size than ε₂. The loss matters least at 1.44 eV, where ε is −11 + 5.7i along a, 7.8 + 5.9i along b and 7.9 + 3.6i along c. Its lower end is set by the positive ε₁, and just beyond it ε is 4.0 + 4.1i along c. Its upper end is set by the negative ε₁, and just beyond it ε is −3.1 + 3.3i along a."]}, "run_times": {"this_property": ["r²SCAN single point with independent-particle optics (14 atoms, 288 k-points, 78 empty bands): 5.0 min on 16 vCPUs (AMD EPYC)."]}}